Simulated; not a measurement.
{"formula": "FeTiF6", "space_group": "P-1", "property": "refractive index and optical absorption", "method": {"name": "r²SCAN+U by independent particles, moved to HSE06's gap, without excitons, local fields, phonons or spin–orbit coupling", "program": "dft", "known_error": "We have no test on magnets, and in our tests on 54 other crystals with direct gaps over 1.2 eV, it missed the refractive index measured below the gap by 3% on average."}, "notes": ["In a magnet one shift for all transitions is crude, and those within an ion's own shell, which colour many such crystals, are missing.", "The onsets share the error of HSE06's gap. In our tests on 44 magnetic insulators of 3d metals, HSE06 missed the measured gap, mostly an edge of absorption, by 0.7 eV on average, and was usually too wide.", "The remaining notes are on the crystal's structure and ground state.", "In our tests on five chlorides and bromides, the gap in r²SCAN with a U was up to 1.5 eV too narrow. We have tested no fluoride, whose gap may be several eV too narrow.", "r²SCAN+U can choose the wrong magnetic order, or give one to a crystal that really has none.", "With a U, an order of the d orbitals can distort a crystal far more than it really does."], "values": {"refractive_index_at_long_wavelengths": 1.64, "electronic_permittivity": 2.69, "refractive_index_at_589_nm": 1.8, "refractive_index_at_589_nm_by_polarisation": {"at 43° from b": 1.63, "at 45° from a": 1.84, "at 46° from c": 1.92}, "birefringence_at_long_wavelengths": 0.089, "birefringence_at_589_nm": 0.29, "abbe_number": null, "onset_of_direct_absorption_at_1_per_μm_eV": 2.25, "onset_above_band_gap_eV": 0.03, "onset_of_direct_absorption_at_10_per_μm_eV": 2.41, "direct_absorption_at_589_nm_per_μm": 0, "efficiency_of_an_ideal_solar_cell_0.5_μm_thick_by_direct_absorption_percent": 7.7}, "structure": {"cell": {"a": 5.184, "b": 5.191, "c": 5.481, "alpha": 90.61, "beta": 118.04, "gamma": 119.42}, "sites": [["Fe", "1a", 0, 0, 0], ["Ti", "1g", 0, 0.5, 0.5], ["F", "2i", 0.1026, 0.8451, 0.7399], ["F", "2i", 0.1081, 0.7374, 0.267], ["F", "2i", 0.471, 0.6286, 0.7366]], "relaxed_in": "r²SCAN+U (U = 2.5 eV on Fe and 1.4 eV on Ti)", "starting_structure": "a calculated one, made by putting other elements into a structure from the Materials Project or the Crystallography Open Database and relaxing it with the learned potential PET-OMat"}, "ground_state": {"method": "r²SCAN+U", "program": "dft", "energy_above_hull_meV_per_atom": 0, "magnetic_order": "antiferromagnetic"}, "notes_on_the_results": {"notes": ["Every transition is moved up by 0.66 eV, which makes the least direct gap 2.23 eV, as in HSE06. That is also its band gap, to within 0.02 eV.", "The transition across r²SCAN+U's least direct gap is forbidden or nearly so: its Kane energy 2|p|²/m is under 0.01 eV. No transition at that point up to 3.0 eV higher has a mean Kane energy of 1 eV.", "Some polarisation reaches 1 per μm at 2.23 eV, and at 2.33 eV all of them do, a spread of 0.10 eV. The first polarisation lies at 47° from b and the last at 45° from b, 84° apart.", "Up to 9 eV, the mean ε₂, smoothed, has peaks of 1.8 at 2.4 eV, 1.1 at 4.7 eV, 0.71 at 6.0 eV and 5.7 at 6.8 eV.", "The mean index doesn't rise from 656 nm to 486, where it is 1.73 and 0.89, so it has no Abbe number.", "Sunlight (AM1.5G) offers 10.4 mA/cm² above the band gap of 2.21 eV, of which a film 500 nm thick on a mirror, with no reflection at its front, absorbs 4.4. With only the radiative loss of a perfect absorber with that gap, a film's efficiency would be 7.7%.", "The remaining notes are on the crystal's structure and ground state.", "The crystal's relaxation began in space group R-3 with 8 atoms in the primitive cell, and didn't keep that symmetry."]}, "run_times": {"this_property": ["HSE06 single point (16 atoms, 32 k-points, spin-polarised): 46 s on 16 vCPUs (AMD EPYC).", "r²SCAN+U single point with independent-particle optics, 2 runs (16 atoms, 196 k-points, spin-polarised): 40 s (1 k-point for the optics, 43 empty bands) and 15 min (68 empty bands) on 16 vCPUs (AMD EPYC).", "Together these used 4.5 vCPU-hours."]}}